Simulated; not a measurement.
{"material": "amorphous SiO₂/largely crystalline HfO₂ with an oxide layer of 75% Ti and 25% Tc", "family": "dipole layers between amorphous silica and largely crystalline hafnia", "design": {"dopant": "Tc", "codopant": "Ti", "share": 75}, "added_cations_1e14_per_cm2": {"Tc": 1.81, "Ti": 5.44}, "method": "Learned potentials made this structure. NEP89 quenched the two films, and PET-MAD relaxed them, and then, with every mass set to 25 u, melted the middle of the stack at 5000 K, held it at 3200 K for 4.5 ps, cooled it to 1400 K in 9 ps and then to 100 K, and relaxed it. r²SCAN at 500 eV (PAW, Γ point, dipole correction) then relaxed it for up to 12 steps, towards 0.12 eV/Å. Atoms tagged 0 stayed where the potentials put them, and those tagged 2 moved as one body. The undoped stacks' and crystalline oxides' values were calculated beforehand in the DFT code, with the same PAW files. A threshold shift is the vacuum step of a blank, which is the same stack with a layer of HfO₂, less this stack's. In trials with Tc alone, no chain of bonds joined the silica to the hafnia in 8 of 11 cells. The shift of such a cell is that of two separate faces with the oxide between them, and not of a bonded gate stack.", "check_against_measurements": "This method missed its check: for six elements, differences between mean shifts were 0.32 V off, where 0.25 was allowed and predicting no change gives 0.44. That supports a large change's direction, and not its size. The other quantities are unchecked. No measured shift was compared for Tc. Measured with Ti alone, in other stacks: about +0.25 V for 1 nm of its oxide (Maeng et al., Applied Physics Letters 96, 082905, 2010).", "limits": "There is no silicon channel, gate metal or fixed charge, and the layer was put at the interface by hand. The potentials have no explicit long-range electrostatics. PET-MAD's energies favour large dipoles more than r²SCAN's do, so it probably exaggerates differences between layers. The slab's free faces can set its gap. The melt's height is fixed by an assumed volume for each oxide, which the added thickness mostly repeats.", "note": "This is one small glass. Its step scatters from glass to glass by 0.6 to 1.2 V, depending on the layer, so only the mean of many is a prediction. A state's shares are as the DFT code divides it among the atoms, and another division would give other shares.", "zero_of_the_shifts": "The blank only adds HfO₂ to HfO₂, which should shift nothing, yet its vacuum step lies 0.26 ± 0.05 V from that of the stack with no layer, for an unknown cause. So the zero of these shifts is unsure by about that much, and those from the blank were mostly more negative than the measured ones.", "threshold_shift_of_all_cells_V": {"mean": -0.349, "standard_error": 0.079, "cells": 114, "mean_from_the_stack_with_no_layer": -0.101}, "r2SCAN": {"vacuum_step_hafnia_less_silica_eV": -0.423, "slab_gap_eV": 1.037, "highest_filled_state_shares": {"O": 0.94, "Si": 0.0, "Hf": 0.06, "Tc": 0.0, "Ti": 0.0}, "lowest_empty_state_shares": {"O": 0.47, "Si": 0.01, "Hf": 0.01, "Tc": 0.49, "Ti": 0.03}, "threshold_shift_V": -1.222, "largest_force_left_eV_per_angstrom": 0.101, "dopants": {"Tc": {"effective_coordination_number": 4.16, "oxygen_bond_angstrom": 1.743, "share_of_its_oxygens_on_Si": 0.11, "share_of_its_oxygens_on_Hf": 0.33}, "Ti": {"effective_coordination_number": 4.2, "oxygen_bond_angstrom": 1.858, "share_of_its_oxygens_on_Si": 0.29, "share_of_its_oxygens_on_Hf": 0.67}}, "Si_O_Si_bridges": 43, "oxygens_on_one_Si": 10, "O_O_bonds": 0}, "structure_from_the_learned_potentials": {"cell_angstrom": [10.5, 10.5, 30.0], "elements": "O O O O O O Si Si Si O O O Si O Si Si Si Si O O O O O Si O O O Si O O Si O O O Si O O O Si O O Si O O O O O Si Si O Si O O O O O Si O O Si O Si O Si Si Si O O Si O O O O Hf Hf O Hf Hf O O Hf O O O Hf O O O O O O O Hf O Hf O O O O O Hf Hf O O O Hf Hf Hf O Hf O Hf O O O Hf O Hf O O O O O Hf O O O O O Hf O O Hf O Hf O O O Hf O O Hf Hf O O O O O O Tc Ti O O O O O O O O O O O Ti Ti O Tc Ti Ti O O Ti", "tags": "110011000000110100011000011101011011011011000001000010111000010101010111122221121222212121222121212221222112111121121212212111122212111111112212111111111111111111111111111", "positions_angstrom": [[3.804, 5.408, 10.979], [3.846, 7.792, 10.672], [2.245, 6.961, 6.035], [9.739, 0.756, 5.248], [10.246, 1.463, 10.453], [6.385, 10.14, 10.445], [4.377, 3.445, 6.816], [8.325, 4.834, 6.597], [2.793, 5.748, 6.963], [3.972, 4.904, 6.184], [1.731, 2.239, 8.886], [9.006, 8.667, 5.576], [5.015, 9.94, 13.456], [0.196, 1.782, 15.971], [6.05, 4.673, 8.824], [7.293, 0.237, 11.62], [5.438, 9.182, 6.652], [8.047, 7.608, 6.373], [8.058, 1.578, 7.019], [2.095, 1.823, 11.408], [9.951, 8.081, 13.131], [2.16, 9.079, 7.786], [0.265, 2.458, 6.825], [9.608, 6.411, 8.608], [4.755, 3.789, 8.376], [6.948, 3.837, 9.865], [0.461, 9.561, 15.133], [10.261, 10.437, 11.015], [3.973, 8.956, 5.977], [8.895, 3.935, 11.678], [6.451, 1.424, 6.897], [7.341, 1.857, 11.594], [0.584, 4.238, 16.109], [10.213, 9.863, 7.455], [10.068, 4.901, 11.183], [0.702, 3.964, 10.512], [1.187, 9.284, 5.378], [5.649, 6.132, 9.378], [3.606, 1.272, 11.458], [9.506, 5.06, 7.709], [9.482, 6.006, 10.154], [0.53, 6.919, 13.359], [5.422, 9.258, 8.296], [1.712, 4.614, 7.435], [3.032, 2.526, 6.703], [6.487, 8.022, 6.246], [5.645, 2.652, 6.185], [4.107, 6.521, 9.717], [9.346, 2.083, 6.159], [3.34, 6.514, 8.276], [2.411, 8.58, 6.25], [6.914, 4.845, 7.443], [6.512, 10.268, 12.946], [8.411, 7.38, 7.982], [0.475, 9.475, 9.92], [8.721, 10.062, 11.31], [1.053, 2.399, 10.328], [0.404, 7.352, 8.379], [8.251, 6.157, 5.66], [1.647, 2.975, 7.457], [6.047, 0.08, 6.093], [10.209, 9.607, 13.684], [5.942, 1.275, 8.43], [7.408, 3.441, 11.364], [10.173, 9.781, 5.834], [5.368, 0.044, 9.299], [8.738, 3.546, 5.675], [4.018, 0.592, 10.035], [0.667, 8.96, 8.399], [4.422, 2.622, 11.873], [0.515, 10.309, 12.443], [3.848, 0.224, 12.651], [0.242, 5.65, 12.418], [2.081, 4.398, 23.219], [9.078, 4.392, 23.225], [0.329, 0.257, 22.928], [0.334, 6.982, 24.321], [5.267, 5.46, 19.353], [5.522, 9.477, 21.112], [7.332, 5.508, 22.941], [5.41, 0.205, 19.397], [7.332, 0.258, 22.935], [5.583, 5.838, 24.752], [0.313, 2.979, 22.737], [3.83, 1.729, 24.32], [9.007, 9.438, 21.081], [2.079, 0.589, 24.738], [5.562, 4.232, 21.127], [5.578, 3.026, 24.705], [4.117, 3.912, 18.949], [2.089, 8.282, 24.684], [3.848, 8.231, 22.732], [0.325, 1.73, 24.32], [7.259, 9.828, 19.253], [3.839, 6.984, 24.32], [6.429, 4.338, 12.323], [9.085, 8.279, 24.698], [5.708, 1.104, 17.526], [2.085, 5.842, 24.744], [2.072, 3.029, 24.687], [5.584, 9.644, 23.216], [9.048, 5.667, 19.146], [9.081, 0.584, 24.745], [3.834, 0.258, 22.926], [5.589, 8.28, 24.695], [9.048, 0.332, 19.66], [7.492, 8.122, 20.55], [5.584, 4.393, 23.228], [3.024, 6.156, 16.695], [7.406, 2.978, 20.606], [1.237, 3.162, 18.339], [4.788, 5.674, 15.876], [5.576, 0.584, 24.743], [9.011, 1.752, 21.154], [10.068, 10.267, 18.025], [7.328, 1.73, 24.327], [8.974, 4.52, 14.422], [9.08, 9.643, 23.218], [7.113, 4.421, 19.07], [9.087, 5.836, 24.749], [3.838, 2.98, 22.739], [8.755, 4.37, 17.144], [3.836, 5.506, 22.936], [3.938, 8.153, 20.64], [5.051, 10.396, 15.004], [1.953, 3.593, 21.04], [2.031, 7.433, 13.006], [9.072, 3.027, 24.703], [7.326, 2.977, 22.742], [2.082, 9.648, 23.212], [1.685, 8.418, 18.266], [0.33, 5.505, 22.935], [3.873, 2.873, 20.577], [0.461, 6.433, 14.895], [1.994, 10.198, 19.183], [3.447, 1.126, 19.752], [0.629, 1.112, 19.986], [8.753, 6.712, 16.186], [9.544, 0.092, 16.107], [3.305, 6.498, 19.589], [0.328, 8.229, 22.735], [7.336, 6.984, 24.327], [7.22, 3.096, 17.287], [7.338, 8.228, 22.737], [2.258, 9.343, 20.995], [4.665, 8.362, 13.275], [8.897, 10.413, 14.145], [6.154, 7.007, 15.324], [4.184, 5.529, 13.633], [9.758, 5.229, 15.7], [3.682, 7.134, 12.461], [8.775, 6.623, 20.806], [7.822, 1.546, 16.031], [5.636, 6.429, 17.615], [2.872, 3.106, 16.002], [2.276, 0.863, 17.37], [5.775, 4.003, 16.28], [9.425, 4.073, 20.541], [5.702, 7.005, 20.583], [0.358, 5.966, 18.388], [7.506, 9.347, 16.478], [4.022, 9.297, 18.966], [6.436, 0.3, 16.113], [4.649, 4.354, 12.268], [5.774, 1.784, 20.581], [1.619, 2.386, 16.873], [7.17, 7.468, 16.765], [2.039, 6.697, 18.152], [7.942, 1.966, 18.87], [7.833, 7.243, 18.582], [0.261, 2.733, 20.816]]}, "structure_after_r2SCAN": {"cell_angstrom": [10.5, 10.5, 30.0], "elements": "O O O O O O Si Si Si O O O Si O Si Si Si Si O O O O O Si O O O Si O O Si O O O Si O O O Si O O Si O O O O O Si Si O Si O O O O O Si O O Si O Si O Si Si Si O O Si O O O O Hf Hf O Hf Hf O O Hf O O O Hf O O O O O O O Hf O Hf O O O O O Hf Hf O O O Hf Hf Hf O Hf O Hf O O O Hf O Hf O O O O O Hf O O O O O Hf O O Hf O Hf O O O Hf O O Hf Hf O O O O O O Tc Ti O O O O O O O O O O O Ti Ti O Tc Ti Ti O O Ti", "tags": "110011000000110100011000011101011011011011000001000010111000010101010111122221121222212121222121212221222112111121121212212111122212111111112212111111111111111111111111111", "positions_angstrom": [[3.831, 5.368, 10.992], [3.822, 7.753, 10.698], [2.245, 6.961, 6.035], [9.739, 0.756, 5.248], [10.248, 1.449, 10.461], [6.413, 10.116, 10.421], [4.377, 3.445, 6.816], [8.325, 4.834, 6.597], [2.793, 5.748, 6.963], [3.972, 4.904, 6.184], [1.731, 2.239, 8.886], [9.006, 8.667, 5.576], [5.024, 9.876, 13.487], [0.301, 1.715, 15.984], [6.05, 4.673, 8.824], [7.294, 0.192, 11.626], [5.438, 9.182, 6.652], [8.047, 7.608, 6.373], [8.058, 1.578, 7.019], [2.096, 1.746, 11.401], [9.934, 8.032, 13.137], [2.16, 9.079, 7.786], [0.265, 2.458, 6.825], [9.608, 6.411, 8.608], [4.755, 3.789, 8.376], [6.919, 3.81, 9.867], [0.479, 9.501, 15.12], [10.264, 10.421, 11.025], [3.973, 8.956, 5.977], [8.882, 3.882, 11.626], [6.451, 1.424, 6.897], [7.307, 1.816, 11.615], [0.744, 4.187, 16.114], [10.213, 9.863, 7.455], [10.063, 4.86, 11.185], [0.729, 3.935, 10.548], [1.187, 9.284, 5.378], [5.645, 6.128, 9.383], [3.611, 1.215, 11.479], [9.506, 5.06, 7.709], [9.513, 5.981, 10.148], [0.49, 6.858, 13.389], [5.422, 9.258, 8.296], [1.712, 4.614, 7.435], [3.032, 2.526, 6.703], [6.487, 8.022, 6.246], [5.645, 2.652, 6.185], [4.1, 6.498, 9.732], [9.346, 2.083, 6.159], [3.34, 6.514, 8.276], [2.411, 8.58, 6.25], [6.914, 4.845, 7.443], [6.508, 10.177, 12.928], [8.411, 7.38, 7.982], [0.489, 9.478, 9.917], [8.726, 10.038, 11.305], [1.065, 2.369, 10.339], [0.404, 7.352, 8.379], [8.251, 6.157, 5.66], [1.647, 2.975, 7.457], [6.047, 0.08, 6.093], [10.196, 9.557, 13.691], [5.942, 1.275, 8.43], [7.388, 3.396, 11.36], [10.173, 9.781, 5.834], [5.382, 0.038, 9.301], [8.738, 3.546, 5.675], [4.035, 0.568, 10.046], [0.667, 8.96, 8.399], [4.403, 2.579, 11.897], [0.506, 10.268, 12.452], [3.867, 0.163, 12.664], [0.183, 5.588, 12.455], [2.184, 4.285, 23.304], [9.181, 4.278, 23.31], [0.432, 0.143, 23.013], [0.437, 6.868, 24.406], [5.361, 5.374, 19.435], [5.628, 9.385, 21.188], [7.435, 5.394, 23.026], [5.532, 0.115, 19.479], [7.435, 0.145, 23.019], [5.686, 5.724, 24.837], [0.416, 2.865, 22.822], [3.933, 1.615, 24.405], [9.1, 9.348, 21.14], [2.182, 0.475, 24.822], [5.675, 4.144, 21.194], [5.68, 2.913, 24.79], [4.224, 3.816, 19.034], [2.192, 8.168, 24.769], [3.951, 8.117, 22.817], [0.428, 1.616, 24.404], [7.35, 9.7, 19.306], [3.942, 6.87, 24.405], [6.423, 4.288, 12.339], [9.187, 8.165, 24.782], [5.794, 1.026, 17.583], [2.188, 5.728, 24.828], [2.175, 2.915, 24.772], [5.687, 9.53, 23.301], [9.14, 5.575, 19.23], [9.183, 0.47, 24.83], [3.936, 0.145, 23.011], [5.692, 8.166, 24.78], [9.12, 0.238, 19.715], [7.592, 8.027, 20.634], [5.686, 4.279, 23.313], [3.092, 6.101, 16.756], [7.496, 2.892, 20.693], [1.427, 3.046, 18.293], [4.849, 5.607, 15.948], [5.678, 0.47, 24.828], [9.106, 1.648, 21.222], [10.047, 10.213, 18.018], [7.431, 1.616, 24.412], [9.112, 4.295, 14.468], [9.182, 9.529, 23.303], [7.21, 4.327, 19.11], [9.19, 5.723, 24.834], [3.941, 2.866, 22.824], [8.905, 4.186, 17.183], [3.939, 5.392, 23.02], [4.051, 8.06, 20.731], [5.087, 10.344, 15.026], [2.047, 3.447, 21.104], [1.998, 7.345, 13.011], [9.174, 2.913, 24.788], [7.429, 2.863, 22.827], [2.185, 9.534, 23.297], [1.775, 8.359, 18.326], [0.433, 5.391, 23.02], [3.979, 2.774, 20.662], [0.417, 6.352, 14.917], [2.141, 10.113, 19.281], [3.564, 1.045, 19.8], [0.714, 1.011, 20.007], [8.731, 6.514, 16.19], [9.599, 0.051, 16.125], [3.418, 6.429, 19.637], [0.431, 8.116, 22.82], [7.439, 6.87, 24.412], [7.264, 2.988, 17.367], [7.441, 8.114, 22.822], [2.371, 9.252, 21.073], [4.657, 8.297, 13.322], [8.89, 10.365, 14.155], [6.155, 6.974, 15.381], [4.185, 5.494, 13.644], [9.831, 5.056, 15.756], [3.667, 7.086, 12.492], [8.883, 6.535, 20.87], [7.88, 1.47, 16.083], [5.714, 6.324, 17.667], [2.994, 2.938, 15.93], [2.412, 0.691, 17.373], [5.888, 3.943, 16.314], [9.518, 3.972, 20.604], [5.801, 6.907, 20.668], [0.439, 5.891, 18.447], [7.537, 9.267, 16.518], [4.146, 9.205, 19.052], [6.489, 0.22, 16.149], [4.644, 4.308, 12.303], [5.876, 1.688, 20.672], [1.778, 2.218, 16.86], [7.225, 7.364, 16.821], [2.124, 6.634, 18.227], [7.98, 1.859, 18.954], [7.912, 7.119, 18.633], [0.34, 2.605, 20.915]]}, "run_times": ["melt and quench of 2 cells with the learned potential PET-MAD, 64 runs (171 atoms): 2,274 to 5,690 s each on 4 vCPUs (AMD EPYC, Intel Xeon).", "r²SCAN relaxation, 128 runs (171 atoms): 137 to 883 s each on 16 vCPUs (AMD EPYC, Intel Xeon).", "HSE06 single point, 3 runs (171 atoms): 1,009 to 1,162 s each on 16 vCPUs (AMD EPYC)."]}